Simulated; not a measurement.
{"formula": "Cd2P3I", "space_group": "C2/c", "property": "band gap", "method": {"name": "HSE06, without phonons or spin–orbit coupling, but for the values that name the coupling", "program": "dft", "known_error": "In our tests on 150 semiconductors to which it gave 1 to 4 eV, HSE06 missed the measured gap by 0.3 eV on average, and was up to about 1 eV too narrow in ionic ones."}, "notes": ["HSE06's band edges were sought on its k-mesh, at points where the ground state's bands lie at or near their edges, and where its own levels pointed to a narrower gap. So a place that symmetry doesn't fix is usually taken from those bands, and is only rough.", "The change that spin–orbit coupling makes to the gap is from HSE06 made self-consistent with it.", "Coordinates of k are in the reciprocal axes of the conventional cell.", "The remaining notes are on the crystal's structure and ground state.", "A measured crystal that otherwise matches it is reported with a distortion to a lower symmetry, which the calculated one lacks."], "values": {"band_gap_eV": 1.79, "gap_type": "indirect", "valence_top_at": "near k = (0.74, 0, −0.22)", "conduction_bottom_at": "near k = (0, 0.5, 0)", "least_direct_gap_eV": 2.31, "least_direct_gap_at": "near k = (0, 0.44, 0)", "band_gap_with_spin_orbit_eV": 1.78, "least_direct_gap_with_spin_orbit_eV": 2.28}, "measured": ["Measured: band gap 1.74 eV (powder).", "Measured on Cd2P3I (Cc): band gap 1.83 eV."], "structure": {"cell": {"a": 8.32, "b": 9.355, "c": 7.581, "beta": 99.5}, "sites": [["Cd", "8f", 0.2485, 0.1422, 0.221], ["P", "4e", 0, 0.305, 0.25], ["P", "8f", 0.1105, 0.4545, 0.461], ["I", "4e", 0, 0.8788, 0.25]], "relaxed_in": "r²SCAN", "starting_structure": "a measured one from the Crystallography Open Database"}, "ground_state": {"method": "r²SCAN", "program": "dft", "energy_above_hull_meV_per_atom": 4, "band_gap_eV": 1.41, "band_gap_with_spin_orbit_eV": 1.41, "magnetic_order": "none"}, "notes_on_the_results": {"notes": ["The remaining notes are on the crystal's structure and ground state.", "The crystal's relaxation began in space group Cc with 12 atoms in the primitive cell, and ended within 0.03 Å of the higher symmetry of space group C2/c."]}, "run_times": {"this_property": ["HSE06 single point with band energies, 2 runs (12 atoms): 14 s (18 k-points, bands at 3 k-points) and 52 s (63 k-points, bands at 9 k-points) on 16 vCPUs (AMD EPYC).", "HSE06+SOC single point with band energies (12 atoms, 18 k-points, bands at 3 k-points): 2.1 min on 16 vCPUs (AMD EPYC).", "Together these used 52 vCPU-minutes."]}}